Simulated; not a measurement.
{"formula": "Ca2MnPt4Ge3", "space_group": "P-4m2", "property": "electric field gradients and quadrupole couplings", "method": {"name": "r²SCAN", "program": "dft", "known_error": "These runs use the DFT code's usual PAW data, as the ground state did."}, "notes": ["The gradients are for atoms at rest. Vzz is the tensor's principal value of largest size. A coupling is the size of eQVzz/h, for the isotope's tabulated quadrupole moment Q (Stone, IAEA, INDC(NDS)-0833, 2021). A site's number counts its element's sites in the structure's order.", "Spin–orbit coupling is left out, which can move the gradients at and beside Pt. In our tests it moved some heavy elements' by next to nothing, and Bi's in Bi₂Se₃ by over half.", "The gradients are those of the magnetic state, whose order, uneven filling of the orbitals or slight distortion can give a site a gradient or an asymmetry that the structure's symmetry forbids. Where it makes a site's atoms differ, the largest is given. An NQR line leaves out the hyperfine field of that order, which would split it.", "The remaining notes are on the crystal's structure and ground state.", "r²SCAN can give a metal moments that are too large, or that the real one lacks, and can choose the wrong order."], "caution": "Some of these results are doubtful; see the notes after them.", "structure": {"cell": {"a": 4.227, "c": 10.468}, "sites": [["Ca", "2g", 0, 0.5, 0.2526], ["Mn", "1a", 0, 0, 0], ["Pt", "1c", 0.5, 0.5, 0.5], ["Pt", "1d", 0, 0, 0.5], ["Pt", "2g", 0, 0.5, 0.8636], ["Ge", "1b", 0.5, 0.5, 0], ["Ge", "2g", 0, 0.5, 0.632]], "relaxed_in": "r²SCAN", "starting_structure": "a calculated one from the Alexandria database"}, "values": {"sites": {"Ca": {"Vzz_1e21_V_per_m2": 0.95, "asymmetry": 0.39, "isotope": "43Ca", "quadrupole_coupling_size_MHz": 0.935, "highest_NQR_line_MHz": 0.197}, "Mn": {"Vzz_1e21_V_per_m2": 1.57, "asymmetry": 0.0, "isotope": "55Mn", "quadrupole_coupling_size_MHz": 12.5, "highest_NQR_line_MHz": 3.76}, "Pt1": {"Vzz_1e21_V_per_m2": 5.07, "asymmetry": 0.0, "Vzz_axis": "along c"}, "Pt2": {"Vzz_1e21_V_per_m2": 5.29, "asymmetry": 0.0, "Vzz_axis": "along c"}, "Pt3": {"Vzz_1e21_V_per_m2": 21.6, "asymmetry": 0.3, "Vzz_axis": "at right angles to c"}, "Ge1": {"Vzz_1e21_V_per_m2": -0.43, "asymmetry": 0.0, "isotope": "73Ge", "quadrupole_coupling_size_MHz": 2.03, "highest_NQR_line_MHz": 0.338}, "Ge2": {"Vzz_1e21_V_per_m2": -4.35, "asymmetry": 0.32, "isotope": "73Ge", "quadrupole_coupling_size_MHz": 20.6, "highest_NQR_line_MHz": 3.4}}}, "ground_state": {"method": "r²SCAN", "program": "dft", "energy_above_hull_meV_per_atom": 26, "magnetic_order": "antiferromagnetic"}, "notes_on_the_results": {"notes": ["At Pt1, a coarser mesh of k-points changes the gradient by 7%.", "By Löwdin's projections in the DFT code, Pt1's d orbitals hold 9.02 electrons, and dxy + dx²−y² − (dxz + dyz)/2 − dz² is −0.05, with z along the axis of Vzz; Pt2's d orbitals hold 9.02 electrons, and dxy + dx²−y² − (dxz + dyz)/2 − dz² is −0.04, with z along the axis of Vzz; Pt3's d orbitals hold 9.06 electrons, and dxy + dx²−y² − (dxz + dyz)/2 − dz² is −0.05, with z along the axis of Vzz. These counts move charge from anions to cations, so they compare only between sites with like neighbours, and to about 0.03 electron. A positive imbalance makes Vzz more positive, but uneven p orbitals, which aren't counted, often outweigh it.", "The gradient at Pt1, Pt2 and Pt3 is what is left of large parts that cancel.", "At Ca, Mn, Ge1 and Ge2, a coarser mesh of k-points may change the gradient by up to a quarter, or by 0.04 × 10²¹ V/m² where it is small.", "We haven't compared a gradient at Pt1, Pt2 and Pt3 with measurement, so the known error doesn't cover it."]}, "run_times": {"this_property": ["r²SCAN single point with electric field gradients (20 atoms, 512 k-points, spin-polarised): 80 s on 16 vCPUs (AMD EPYC).", "r²SCAN single point with electric field gradients on a coarser k-mesh as a check (20 atoms, 243 k-points, spin-polarised): 3.5 min on 4 vCPUs (Intel Xeon).", "r²SCAN single point (20 atoms, 243 k-points, spin-polarised): 87 s on 16 vCPUs (AMD EPYC).", "Together these used 58 vCPU-minutes."]}}